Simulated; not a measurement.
{"formula": "Rb2CuHCl6", "space_group": "I4/mmm", "property": "electric field gradients and quadrupole couplings", "method": {"name": "r²SCAN+rVV10", "program": "dft", "known_error": "In our tests on 74 crystals, 83 quadrupole couplings of various elements lay typically 10% from the measured ones, and within 25% four times in five, though small ones can be far off."}, "notes": ["The gradients are for atoms at rest. Vzz is the tensor's principal value of largest size. A coupling is the size of eQVzz/h, for the isotope's tabulated quadrupole moment Q (Stone, IAEA, INDC(NDS)-0833, 2021). A site's number counts its element's sites in the structure's order.", "Our tests had no ²H."], "caution": "The crystal's structure or ground state is in some doubt; see the notes after the results.", "structure": {"cell": {"a": 7.263, "c": 9.14}, "sites": [["Rb", "4d", 0, 0.5, 0.25], ["Cu", "2a", 0, 0, 0], ["H", "2b", 0, 0, 0.5], ["Cl", "4e", 0, 0, 0.3291], ["Cl", "8h", 0.2113, 0.2113, 0]], "relaxed_in": "r²SCAN+rVV10", "starting_structure": "a calculated one from the Alexandria database"}, "values": {"sites": {"Rb": {"Vzz_1e21_V_per_m2": 0.3, "asymmetry": 0.0, "isotope": "87Rb", "quadrupole_coupling_size_MHz": 0.977, "highest_NQR_line_MHz": 0.488}, "Cu": {"Vzz_1e21_V_per_m2": -13.9, "asymmetry": 0.0, "Vzz_axis": "along c", "isotope": "63Cu", "quadrupole_coupling_size_MHz": 73.9, "highest_NQR_line_MHz": 36.9}, "H": {"Vzz_1e21_V_per_m2": 0.52, "asymmetry": 0.0, "isotope": "2H", "quadrupole_coupling_size_MHz": 0.036, "highest_NQR_line_MHz": 0.027}, "Cl1": {"Vzz_1e21_V_per_m2": 13.8, "asymmetry": 0.0, "isotope": "35Cl", "quadrupole_coupling_size_MHz": 27.2, "highest_NQR_line_MHz": 13.6}, "Cl2": {"Vzz_1e21_V_per_m2": 24.7, "asymmetry": 0.09, "isotope": "35Cl", "quadrupole_coupling_size_MHz": 48.7, "highest_NQR_line_MHz": 24.4}}}, "ground_state": {"method": "r²SCAN+rVV10", "program": "dft", "energy_above_hull_meV_per_atom": 3, "magnetic_order": "none"}, "notes_on_the_results": {"notes": ["By Löwdin's projections, Cu's d orbitals hold 9.37 electrons, and dxy + dx²−y² − (dxz + dyz)/2 − dz² is −0.56, with z along the axis of Vzz. These counts move charge from anions to cations, so they compare only between sites with like neighbours, and to about 0.03 electron. A positive imbalance makes Vzz more positive, but uneven p orbitals, which aren't counted, often outweigh it.", "The remaining notes are on the crystal's structure and ground state.", "At its size, the gap in r²SCAN+rVV10 is typically 20 to 40% too narrow, by our tests, and can be under half the real one."]}, "run_times": {"this_property": ["r²SCAN+rVV10 single point with electric field gradients (10 atoms, 192 k-points): 19 s on 4 vCPUs (Intel Xeon).", "r²SCAN+rVV10 single point (10 atoms, 192 k-points): 24 s on 4 vCPUs (Intel Xeon).", "Together these used 2.9 vCPU-minutes."]}}